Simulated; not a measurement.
{"formula": "TlReO4", "space_group": "P2_1/c", "property": "orbital make-up of the electronic states", "method": {"name": "r²SCAN, with Löwdin's projections of the states", "program": "our DFT code", "known_error": "In our tests on 61 crystals, our DFT code and VASP agreed within 0.05 eV on a centre and 1 point on a share nine times in ten, but another choice of orbitals often changes a share by 10 to 60% of itself, and typically moves a centre by 0.1 eV, or by 0.3 for an early metal's d and 0.7 for a metal's p."}, "notes": ["Our DFT code projects the states on free atoms' orbitals, made orthogonal by Löwdin's method, and our own script averages over energy, so counts and shares are approximate.", "A shell's centre is the mean energy of the middle 80% of its filled states, over all its element's atoms, and its marks are the means around their 10% and 90% points. Its count includes its share of the bonds, so a formally empty shell has one too.", "What a shell has below the lowest energy that is counted, as in the 2s bands of N, O and F, is left out, so its count can be short.", "Energies are from the valence-band top, and states are counted down to −12 eV, or −17 for Tl 6s. A shell may have gaps between its marks, so its centre is a mean and needn't be a level. Weight in a distant band can pull a mark far out, and the centre too.", "The shares of the highest filled and the lowest empty state are means over any states that are degenerate with them. Those within 0.3 eV can differ, since a flatter band nearby can outweigh that state.", "The rest of the states lies in shells that aren't named, such as most elements' outer s, or in no orbital, as between the atoms. Most metals' empty p shells aren't projected on, so their neighbours' counts and shares take in part of that weight.", "These states are calculated without spin–orbit coupling, which would split Re 5d and Tl 6p.", "The remaining notes are on the crystal's structure and ground state.", "The gap in r²SCAN is typically 20 to 30% too narrow, by our tests."], "structure": {"cell": {"a": 17.46, "b": 13.103, "c": 5.685, "beta": 90.58}, "sites": [["Tl", "4e", 0.0792, 0.1294, 0.4747], ["Tl", "4e", 0.2458, 0.6307, 0.9887], ["Tl", "4e", 0.4153, 0.1237, 0.4934], ["Re", "4e", 0.0832, 0.6126, 0.5305], ["Re", "4e", 0.2501, 0.1244, 0.9834], ["Re", "4e", 0.4166, 0.6279, 0.4935], ["O", "4e", 0.0097, 0.692, 0.4386], ["O", "4e", 0.077, 0.59, 0.8305], ["O", "4e", 0.0776, 0.4995, 0.3749], ["O", "4e", 0.1703, 0.6706, 0.4736], ["O", "4e", 0.1818, 0.2039, 0.8583], ["O", "4e", 0.2106, 0.0561, 0.2127], ["O", "4e", 0.2823, 0.0411, 0.7691], ["O", "4e", 0.3269, 0.1953, 0.0883], ["O", "4e", 0.3481, 0.7045, 0.3597], ["O", "4e", 0.374, 0.5547, 0.7097], ["O", "4e", 0.4566, 0.5492, 0.2828], ["O", "4e", 0.4885, 0.7015, 0.6192]], "relaxed_in": "r²SCAN", "starting_structure": "a measured one from the Crystallography Open Database"}, "values": {"filled_shells": {"Tl 6s": {"electrons_per_atom": 1.9, "centre_eV": -1.97, "lower_mark_eV": -5.0, "upper_mark_eV": -0.2}, "Tl 6p": {"electrons_per_atom": 0.4, "centre_eV": -3.62, "lower_mark_eV": -5.4, "upper_mark_eV": -1.2}, "Re 5d": {"electrons_per_atom": 3.9, "centre_eV": -4.81, "lower_mark_eV": -5.4, "upper_mark_eV": -4.1}, "O 2p": {"electrons_per_atom": 4.7, "centre_eV": -2.65, "lower_mark_eV": -5.0, "upper_mark_eV": -1.1}}, "shares_within_0.3_eV_of_the_valence_band_top_percent": {"O 2p": 52, "Tl 6s": 44, "Re 5d": 1, "Tl 6p": 1, "the rest": 2}, "shares_within_0.3_eV_of_the_conduction_band_bottom_percent": {"Re 5d": 47, "O 2p": 36, "Tl 6p": 14, "the rest": 4}, "shares_of_the_highest_filled_state_percent": {"O 2p": 53, "Tl 6s": 44, "Re 5d": 1, "the rest": 2}, "shares_of_the_lowest_empty_state_percent": {"Re 5d": 46, "O 2p": 32, "Tl 6p": 19, "the rest": 3}}, "ground_state": {"method": "r²SCAN", "program": "our DFT code", "energy_above_hull_meV_per_atom": 0, "magnetic_order": "none"}, "run_times": {"this_property": ["Our DFT code, r²SCAN single point with density of states (72 atoms, 45 k-points, 200-point k-mesh for the density of states): 12 min on 16 vCPUs (Intel Xeon)."]}}